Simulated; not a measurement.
{"formula": "KLuMo2O8", "space_group": "Pbcn", "property": "spin–orbit splittings at the band edges", "method": {"name": "r²SCAN with spin–orbit coupling", "program": "dft", "known_error": "In our tests on 11 semiconductors with no atom heavier than tellurium, r²SCAN's split-off energies were typically 5% under the measured ones (in Carrier and Wei, arXiv:cond-mat/0403409), while its gaps are usually too narrow, and its spin splittings have had only one test against measurement (Sakano et al., arXiv:1205.3005)."}, "notes": ["The bands, and so the gap, were made self-consistent with spin–orbit coupling, with no atom moved.", "The crystal has an inversion, which with time reversal keeps every level twofold, so no band's spins are split.", "r²SCAN puts lutetium's filled 4f level too high, so it may form the valence top here or mix into it, where a real crystal's doesn't.", "The remaining notes are on the crystal's structure and ground state.", "In a wide-gap oxide of Ti, V, Nb, Ta, Mo or W, the gap in r²SCAN is typically 0 to 15% below the measured edge of absorption, by our tests."], "values": {"r²SCAN_gap_without_the_coupling_eV": 3.89, "r²SCAN_gap_with_the_coupling_eV": 3.88, "valence_top_at": "Γ", "conduction_bottom_at": "Γ", "valence_spin_splitting_meV": 0, "valence_spin_splitting_coefficient_α_eV_Å": 0, "conduction_spin_splitting_meV": 0, "conduction_spin_splitting_coefficient_α_eV_Å": 0}, "structure": {"cell": {"a": 5.021, "b": 18.564, "c": 7.834}, "sites": [["K", "4c", 0, 0.2247, 0.25], ["Lu", "4c", 0, 0.9965, 0.25], ["Mo", "8d", 0.0216, 0.4007, 0.5088], ["O", "8d", 0.1038, 0.3144, 0.9855], ["O", "8d", 0.2361, 0.4046, 0.3301], ["O", "8d", 0.2431, 0.4083, 0.6865], ["O", "8d", 0.2467, 0.0337, 0.5034]], "relaxed_in": "r²SCAN", "starting_structure": "a measured one from the Crystallography Open Database"}, "ground_state": {"method": "r²SCAN", "program": "dft", "energy_above_hull_meV_per_atom": 0, "magnetic_order": "none"}, "notes_on_the_results": {"notes": ["Without the coupling, neither edge is a threefold level that lies clear of the other bands, so no split-off energy is given."]}, "run_times": {"this_property": ["r²SCAN+SOC single point with band energies (48 atoms, 18 k-points, with a search for the band edges over many further k-points): 1.9 min on 16 vCPUs (Intel Xeon)."]}}